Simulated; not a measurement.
{"formula": "BiInS3", "space_group": "P2_1/m", "property": "point defect", "of": {"defect": "interstitial H"}, "method": {"name": "DD-RSH-CAM supercell at one k-point, with the atoms held where r²SCAN+rVV10 left them after a search in PBEsol, and corrected for its size", "program": "VASP 6.6.1, with our DFT code for the band gap and the permittivities, and pydefect 0.10.1 for the correction", "known_error": "This sort of defect wasn't checked systematically, but donors' levels deeper than 0.1 eV were 0.4 eV from measured ones on average, and anion vacancies' 0.2 eV."}, "notes": ["Charges from +1 to −1 were calculated, in a supercell of 50 atoms whose images lie 10.2 Å apart. There, at one mean-value k-point, away from Γ, VASP relaxed eleven defect structures with PBEsol, and then, with r²SCAN+rVV10, the best at each charge that the defect held. A relaxation stops, often at its first step in the second functional, once it is predicted to gain under 4 meV more in the first or 8 meV in the second, and that gain is counted. One that runs out of steps may have up to 50 meV left. The size correction (after Kumagai and Oba) uses a static permittivity of 14 to 48 by axis.", "Only its likeliest places were calculated, so a lower one may have been missed. Only the nearest neighbours are listed, so longer bonds may be left out.", "The remaining notes are on the crystal's structure and ground state.", "Without spin–orbit coupling, the gap in r²SCAN+rVV10 of a compound of Pb, Bi or Po can be far wider than the real one, as it is in PbTe and Bi₂Te₃.", "With spin–orbit coupling a gap in r²SCAN+rVV10 is usually too narrow, so it needn't be nearer the real one than the gap without."], "caution": "The crystal's structure or ground state is in some doubt; see the notes after the results.", "structure": {"cell": {"a": 6.535, "b": 3.887, "c": 9.791, "beta": 92.66}, "sites": [["Bi", "2e", 0.1092, 0.25, 0.3512], ["In", "2e", 0.7436, 0.25, 0.9946], ["S", "2e", 0.0713, 0.25, 0.851], ["S", "2e", 0.4269, 0.25, 0.1474], ["S", "2e", 0.748, 0.25, 0.4799]], "relaxed_in": "r²SCAN+rVV10", "starting_structure": "a calculated one from the Materials Project"}, "values": {"host_band_gap_eV": 2.08, "stable_charges": [1, -1], "transition_levels": [{"charges": "+1/-1", "above_valence_band_eV": 1.79, "below_conduction_band_eV": 0.29}]}, "ground_state": {"method": "r²SCAN+rVV10", "program": "our DFT code", "energy_above_hull_meV_per_atom": 29, "magnetic_order": "none"}, "notes_on_the_results": {"notes": ["VASP then ran DD-RSH-CAM on three of the defect's structures and on the perfect cell, with the atoms held. Those are the states that were stable in r²SCAN or might become so, and the hybrid hasn't tested any other charge. The valence-band top is the perfect cell's highest level, moved by r²SCAN's step from its k-point to the true top, and the gap of 2.1 eV is DD-RSH-CAM's by our DFT code. These values leave out spin–orbit coupling, which narrows the ground state's gap by 0.50 eV. DD-RSH-CAM's share of exact exchange falls from 100% at short range to 11% at long range, which is the inverse of the crystal's electronic permittivity, and is half way between at 0.4 Å.", "As the Fermi level rises through the gap, the defect's charge goes from +1 to −1. (+1/−1) lies 1.79 eV above the valence-band top and 0.29 eV below the conduction-band bottom. It takes more than one electron at once (negative U), and there the charge 0 lies 0.29 eV higher by a hydrogen-like estimate.", "Counting from the valence-band top, the study from r²SCAN+rVV10's energies, in HSE06's gap of 2.0 eV, has (+1/−1) at 1.70 eV. That puts (+1/−1) 0.27 eV below HSE06's conduction-band bottom.", "At a charge of +1, it has 1 S at 1.37 Å. At a charge of −1, it has 1 S at 1.36 Å, and one S atom has moved 0.9 Å towards it.", "The remaining notes are on the crystal's structure and ground state.", "The crystal lies 29 meV per atom above another structure of this formula, one built by analogy with a form of InSbS₃, in space group Pnma."]}, "run_times": {"this_property": ["Our DFT code, r²SCAN DFPT permittivity and Born charges with their ground state (10 atoms, 60 k-points, further k-points of its own for the field's response): 39 s on 16 vCPUs (AMD EPYC).", "Our DFT code, RPA@r²SCAN dielectric matrix at one q-point with its ground state (10 atoms, 2 k-points, 1,036 empty bands, 150 eV screening cutoff): 19 s on 16 vCPUs (AMD EPYC).", "Our DFT code, DD-RSH-CAM single point (10 atoms, 36 k-points): 67 s on 16 vCPUs (AMD EPYC).", "Our DFT code, DD-RSH-CAM's screened stand-in single point with band energies (10 atoms, 36 k-points, bands at 5 k-points): 90 s on 16 vCPUs (AMD EPYC).", "Our DFT code, r²SCAN single point, 2 runs (10 atoms): 7 s (36 k-points) and 39 s (150 k-points) on 4 vCPUs.", "Our DFT code, r²SCAN single point with band energies (10 atoms, 36 k-points, bands at 102 k-points): 7 s on 16 vCPUs (Intel Xeon).", "Our DFT code, r²SCAN single point with band energies, 4 runs (10 atoms): from 8 s (72 k-points, bands at 4 k-points) to 15 s (36 k-points, bands at 46 k-points) on 4 vCPUs (Intel Xeon), summing to 48 s.", "Our DFT code, HSE06 single point with band energies (10 atoms, 36 k-points, bands at 5 k-points): 73 s on 16 vCPUs (AMD EPYC).", "Our DFT code, r²SCAN DFPT Γ-point phonons, permittivity and Born charges with their ground state (10 atoms, 60 k-points, further k-points of its own for the field's response): 84 s on 4 vCPUs (AMD EPYC 9R45).", "pydefect, finite-size charge corrections, 13 runs: 2 to 3 s each on 4 vCPUs (AMD EPYC), summing to 28 s.", "Its runs, timed or not, include those on the perfect crystal, and the semilocal search for the defect's structures."]}}